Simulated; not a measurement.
{"formula": "BaCa2MgCl8", "space_group": "P2/m", "property": "band gap", "method": {"name": "HSE06, without phonons or spin–orbit coupling, but for the values that name the coupling", "program": "dft"}, "values": {"band_gap_eV": 6.32, "gap_type": "direct", "valence_top_at": "Γ", "conduction_bottom_at": "Γ", "least_direct_gap_eV": 6.32, "band_gap_with_spin_orbit_eV": 6.32}, "structure": {"cell": {"a": 6.209, "b": 8.434, "c": 6.385, "beta": 91.03}, "sites": [["Ba", "1a", 0, 0, 0], ["Ca", "2l", 0.5, 0.2659, 0.5], ["Mg", "1b", 0, 0.5, 0], ["Cl", "2m", 0.2692, 0, 0.6162], ["Cl", "2n", 0.2493, 0.5, 0.6733], ["Cl", "4o", 0.238, 0.2909, 0.155]], "relaxed_in": "r²SCAN+rVV10", "starting_structure": "a calculated one from the Alexandria database"}, "ground_state": {"method": "r²SCAN+rVV10", "program": "dft", "energy_above_hull_meV_per_atom": 72, "band_gap_eV": 5.49, "magnetic_order": "none"}, "notes_on_the_results": {"notes": ["Spin–orbit coupling doesn't change the gap in r²SCAN on this structure, and so is taken not to change HSE06's."], "on_the_method": {"known_error": "In our tests on 19 halides to which it gave over 6 eV, HSE06 was 2 eV narrower than the measured gap on average."}}, "run_times": {"this_property": ["HSE06 single point with band energies (12 atoms, 3×3×3 k-mesh, bands at 9 k-points): 17 s on 16 vCPUs (Intel Xeon).", "r²SCAN single point, 2 runs (12 atoms): 5 s (36 k-points) and 11 s (108 k-points) on 4 vCPUs (AMD EPYC).", "r²SCAN single point with band energies (12 atoms, 36 k-points, bands at 89 k-points): 7 s on 16 vCPUs (AMD EPYC).", "r²SCAN single point with band energies, 2 runs (12 atoms, 36 k-points): 5 s (bands at 10 k-points) and 11 s (bands at 30 k-points) on 4 vCPUs (AMD EPYC).", "r²SCAN+SOC single point with band energies (12 atoms, 36 k-points, with a search for the band edges over many further k-points): 16 s on 16 vCPUs (Intel Xeon).", "Together these used 13 vCPU-minutes.", "Of these, the runs added for a study of the band edges with spin–orbit coupling (methods run: r²SCAN, r²SCAN+SOC) used 8.3 vCPU-minutes.", "A calculation may also rest on runs that weren't added for it."]}}